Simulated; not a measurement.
{"series": "Guests as interstitials at the coincidence interface of tetragonal MoSi2(110) with Ta-terminated WC-type TaN(0001)", "what_changes": "the guest", "about": "These values are gathered from the members' own records, and the series may have further members that aren't given here. A pair of members is compared in the methods that have both. The methods disagree on it if two put it in opposite orders, each by more than any stated margin, and it's otherwise too close to tell if one is within that margin. Signs are counted likewise. A percentage is null where the mean size is within the margin. Agreement between methods doesn't show that they're right.", "quantities": [{"quantity": "segregation energy, in eV: the guest's lowest form at the interface less its lowest in the bulk, so negative where it's bound", "methods_and_checks": ["r²SCAN relaxations, from a learned potential's search, with the other methods as single points on those structures, scaled to their own lattices. They're at 0 K, with one guest in a small periodic cell. A guest is kept to its named sort of site, in the bulk too, though it may prefer another. In our tests on 6 cases at interfaces, twice the area moved the lowest segregation energy by 0.04 eV on average (8% of the mean size, and at most 0.11 eV), and the change in the work of separation by 0.07 eV on average (8% of the mean size, and at most 0.18 eV). Harder searches on other potentials found a form over 0.05 eV lower, in the bulk or at the interface, in none of 20 random cases, and on the faces in 4 of 20. None of those tests had a compound wire or SiO2. An added guest in a conducting compound has many forms. The perfect crystal's energy, from which a segregation energy counts, is corrected to a cell of 432 sites, by a method's own change there, or else by that of r²SCAN (or RPBE, for RPBE+D4). In MoSi2 and WSi2 a defect's energy can converge slowly with the cell's size. So a weak binding's sign may differ at a lower coverage. Too few measurements could be compared to pass or fail our segregation energies at interfaces. Against the only one, a loosely measured enthalpy at Al's interface with Al₂O₃, r²SCAN bound the guest too weakly, by 57% of the measured size."], "members": [{"member": "H as an interstitial", "r²SCAN": -1.11, "PBEsol": -1.0, "RPBE": -1.01}, {"member": "B as an interstitial", "r²SCAN": -1.83, "PBEsol": -1.8, "RPBE": -1.77}, {"member": "C as an interstitial", "r²SCAN": -4.11, "PBEsol": -3.94, "RPBE": -3.84}, {"member": "N as an interstitial", "r²SCAN": -4.46, "PBEsol": -4.14, "RPBE": -3.98}, {"member": "O as an interstitial", "r²SCAN": -4.33, "PBEsol": -3.98, "RPBE": -3.86}, {"member": "F as an interstitial", "r²SCAN": -3.95, "PBEsol": -3.83, "RPBE": -3.64}], "agreement": {"margin": 0.05, "all methods": {"on_each_member's_sign": {"agree": 6, "disagree": 0}, "on_each_pair's_order": {"agree": 14, "disagree": 0, "too_close_to_tell": 1}}, "PBEsol against r²SCAN": {"on_each_member's_sign": {"agree": 6, "disagree": 0}, "on_each_pair's_order": {"agree": 14, "disagree": 0, "too_close_to_tell": 1}, "mean_difference": 0.183, "mean_absolute_difference_as_percent_of_the_mean_size": 5.6, "mean_absolute_difference_in_changes_between_members_as_percent_of_their_mean_size": 9.3}, "RPBE against r²SCAN": {"on_each_member's_sign": {"agree": 6, "disagree": 0}, "on_each_pair's_order": {"agree": 14, "disagree": 0, "too_close_to_tell": 1}, "mean_difference": 0.282, "mean_absolute_difference_as_percent_of_the_mean_size": 8.5, "mean_absolute_difference_in_changes_between_members_as_percent_of_their_mean_size": 13.3}}}, {"quantity": "change in the ideal work of separation, in eV for each guest, when the interface is parted into two free faces, with the guest on the face of the wire", "methods_and_checks": ["r²SCAN relaxations, from a learned potential's search, with the other methods as single points on those structures, scaled to their own lattices. They're at 0 K, with one guest in a small periodic cell. A guest is kept to its named sort of site, in the bulk too, though it may prefer another. In our tests on 6 cases at interfaces, twice the area moved the lowest segregation energy by 0.04 eV on average (8% of the mean size, and at most 0.11 eV), and the change in the work of separation by 0.07 eV on average (8% of the mean size, and at most 0.18 eV). Harder searches on other potentials found a form over 0.05 eV lower, in the bulk or at the interface, in none of 20 random cases, and on the faces in 4 of 20. None of those tests had a compound wire or SiO2. An added guest in a conducting compound has many forms. This sort missed its lab check, of the sign of a guest's effect on adhesion. With the guest in the lowest form that counted on either face, r²SCAN (in some cases r²SCAN+rVV10) had the right sign in 12 of 13 cases where it lowers a measured adhesion, and in 6 of 11 where it raises one (3 of 11 before we found values on oxides' faces unsound, and stopped counting them). With the guest kept on the wire's face those were 9 of 13 and 9 of 11. Most of the measurements are loose, and a bare face can be far more reactive than a real one."], "members": [{"member": "H as an interstitial", "note": "In r²SCAN, on the faces, the cell without the guest is magnetic, which may be an artefact. The clean MoSi2 parts more easily within itself, so this isn't where the joint would break, and its own atoms may also gain by staying on the other face.", "r²SCAN": -0.4, "PBEsol": -0.36, "RPBE": -0.4}, {"member": "B as an interstitial", "note": "In r²SCAN, on the faces, the cell without the guest is magnetic, which may be an artefact. The clean MoSi2 parts more easily within itself, so this isn't where the joint would break, and its own atoms may also gain by staying on the other face.", "r²SCAN": 0.3, "PBEsol": 0.45, "RPBE": 0.28}, {"member": "C as an interstitial", "note": "A form on the faces that relaxed about 0.8 eV lower isn't counted, since in it the guest has sunk into the other material, or displaced one of its atoms. In r²SCAN, on the faces, the cell without the guest is magnetic, which may be an artefact. The clean MoSi2 parts more easily within itself, so this isn't where the joint would break, and its own atoms may also gain by staying on the other face.", "r²SCAN": -0.11, "PBEsol": 0.13, "RPBE": -0.03}, {"member": "N as an interstitial", "note": "In r²SCAN, on the faces, the cell without the guest is magnetic, which may be an artefact. The clean MoSi2 parts more easily within itself, so this isn't where the joint would break, and its own atoms may also gain by staying on the other face.", "r²SCAN": -0.2, "PBEsol": -0.01, "RPBE": -0.2}, {"member": "O as an interstitial", "note": "In r²SCAN, on the faces, the cell without the guest is magnetic, which may be an artefact. The clean MoSi2 parts more easily within itself, so this isn't where the joint would break, and its own atoms may also gain by staying on the other face.", "r²SCAN": -0.35, "PBEsol": -0.4, "RPBE": -0.59}, {"member": "F as an interstitial", "note": "In r²SCAN, on the faces, the cell without the guest is magnetic, which may be an artefact. The clean MoSi2 parts more easily within itself, so this isn't where the joint would break, and its own atoms may also gain by staying on the other face.", "r²SCAN": -2.25, "PBEsol": -2.38, "RPBE": -2.62}], "agreement": {"margin": 0.05, "all methods": {"on_each_member's_sign": {"agree": 4, "disagree": 1, "too_close_to_tell": 1}, "on_each_pair's_order": {"agree": 14, "disagree": 0, "too_close_to_tell": 1}}, "PBEsol against r²SCAN": {"on_each_member's_sign": {"agree": 4, "disagree": 1, "too_close_to_tell": 1}, "on_each_pair's_order": {"agree": 14, "disagree": 0, "too_close_to_tell": 1}, "mean_difference": 0.0733, "mean_absolute_difference_as_percent_of_the_mean_size": 22.2, "mean_absolute_difference_in_changes_between_members_as_percent_of_their_mean_size": 19.5}, "RPBE against r²SCAN": {"on_each_member's_sign": {"agree": 5, "disagree": 0, "too_close_to_tell": 1}, "on_each_pair's_order": {"agree": 14, "disagree": 0, "too_close_to_tell": 1}, "mean_difference": -0.0917, "mean_absolute_difference_as_percent_of_the_mean_size": 19.7, "mean_absolute_difference_in_changes_between_members_as_percent_of_their_mean_size": 21.7}}}, {"quantity": "change in the ideal work of separation, in eV for each guest, when the interface is parted into two free faces, with the guest on the face of the other material", "methods_and_checks": ["r²SCAN relaxations, from a learned potential's search, with the other methods as single points on those structures, scaled to their own lattices. They're at 0 K, with one guest in a small periodic cell. A guest is kept to its named sort of site, in the bulk too, though it may prefer another. In our tests on 6 cases at interfaces, twice the area moved the lowest segregation energy by 0.04 eV on average (8% of the mean size, and at most 0.11 eV), and the change in the work of separation by 0.07 eV on average (8% of the mean size, and at most 0.18 eV). Harder searches on other potentials found a form over 0.05 eV lower, in the bulk or at the interface, in none of 20 random cases, and on the faces in 4 of 20. None of those tests had a compound wire or SiO2. An added guest in a conducting compound has many forms. This sort missed its lab check, of the sign of a guest's effect on adhesion. With the guest in the lowest form that counted on either face, r²SCAN (in some cases r²SCAN+rVV10) had the right sign in 12 of 13 cases where it lowers a measured adhesion, and in 6 of 11 where it raises one (3 of 11 before we found values on oxides' faces unsound, and stopped counting them). With the guest kept on the wire's face those were 9 of 13 and 9 of 11. Most of the measurements are loose, and a bare face can be far more reactive than a real one."], "members": [{"member": "H as an interstitial", "note": "In r²SCAN, on the faces, the cell without the guest is magnetic, which may be an artefact. The clean MoSi2 parts more easily within itself, so this isn't where the joint would break, and its own atoms may also gain by staying on the other face.", "r²SCAN": -1.61, "PBEsol": -1.54, "RPBE": -1.54}, {"member": "B as an interstitial", "note": "In r²SCAN, on the faces, the cell without the guest is magnetic, which may be an artefact. The clean MoSi2 parts more easily within itself, so this isn't where the joint would break, and its own atoms may also gain by staying on the other face.", "r²SCAN": -0.65, "PBEsol": -0.27, "RPBE": -0.54}, {"member": "C as an interstitial", "note": "A form on the faces that relaxed about 0.8 eV lower isn't counted, since in it the guest has sunk into the other material, or displaced one of its atoms. In r²SCAN, on the faces, the cell without the guest is magnetic, which may be an artefact. The clean MoSi2 parts more easily within itself, so this isn't where the joint would break, and its own atoms may also gain by staying on the other face.", "r²SCAN": -1.21, "PBEsol": -0.65, "RPBE": -1.03}, {"member": "N as an interstitial", "note": "In r²SCAN, on the faces, the cell without the guest is magnetic, which may be an artefact. The clean MoSi2 parts more easily within itself, so this isn't where the joint would break, and its own atoms may also gain by staying on the other face.", "r²SCAN": -1.76, "PBEsol": -1.36, "RPBE": -1.73}, {"member": "O as an interstitial", "note": "In r²SCAN, on the faces, the cell without the guest is magnetic, which may be an artefact. The clean MoSi2 parts more easily within itself, so this isn't where the joint would break, and its own atoms may also gain by staying on the other face.", "r²SCAN": -2.61, "PBEsol": -2.59, "RPBE": -2.71}, {"member": "F as an interstitial", "note": "In r²SCAN, on the faces, the cell without the guest is magnetic, which may be an artefact. The clean MoSi2 parts more easily within itself, so this isn't where the joint would break, and its own atoms may also gain by staying on the other face.", "r²SCAN": -3.63, "PBEsol": -3.68, "RPBE": -3.69}], "agreement": {"margin": 0.05, "all methods": {"on_each_member's_sign": {"agree": 6, "disagree": 0}, "on_each_pair's_order": {"agree": 14, "disagree": 1}}, "PBEsol against r²SCAN": {"on_each_member's_sign": {"agree": 6, "disagree": 0}, "on_each_pair's_order": {"agree": 14, "disagree": 1}, "mean_difference": 0.23, "mean_absolute_difference_as_percent_of_the_mean_size": 12.9, "mean_absolute_difference_in_changes_between_members_as_percent_of_their_mean_size": 23.4}, "RPBE against r²SCAN": {"on_each_member's_sign": {"agree": 6, "disagree": 0}, "on_each_pair's_order": {"agree": 15, "disagree": 0}, "mean_difference": 0.0383, "mean_absolute_difference_as_percent_of_the_mean_size": 4.8, "mean_absolute_difference_in_changes_between_members_as_percent_of_their_mean_size": 10.1}}}]}